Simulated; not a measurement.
{"material": "amorphous Zr₇₉Si₂₁ oxide", "nominal_atomic_percent": {"O": 66.67, "Si": 7.0, "Zr": 26.33}, "how_its_cells_were_made": "The learned potential PET-MAD-S 1.6 cooled 6 melts of about 100 atoms (starting temperature 3300 to 4000 K) at 73 to 89 K/ps, with its pressure corrected to DFT's, to 45% of their starting temperature, and then to 300 K in a few ps. VASP, in r²SCAN+rVV10 without spin, then relaxed each glass's atoms and volume at 0 K. Springs kept the hot anions from pairing. So fast a quench leaves more disorder than a real glass has, and the composition may really crystallise or unmix.", "cells": 6, "density": {"method": "The volume that VASP's r²SCAN+rVV10 gave after the learned potential's quench.", "known_error": "It was 4% from the measured density (root mean square) in 45 oxide glasses and dense films.", "g_per_cm3": 4.88}, "thermal_conductivity": {"method": "Calculated by the harmonic theory of Allen and Feldman, in r²SCAN+rVV10 without spin, by our plane-wave PAW DFT code. That relaxed each cell's atoms again at its volume, to 0.003 eV/Å, and found its force constants by perturbation theory, at 500 eV and Γ. They were interpolated to 4×4×4 wavevectors, with the long-ranged forces of the Born charges. A mode's diffusivity sums its couplings to the others by the heat flux, and we gave that sum's delta function a Gaussian's standard deviation of 1.2 meV, which is four spacings of the lower half of the modes. The modes have Bose–Einstein statistics, and the structure is frozen at every temperature. Anharmonicity, the long free paths of sound waves, any electrons' heat and a film's interfaces are left out.", "known_error": "It usually reads low, and it failed its check on films. For about 55 bulk oxide glasses at room temperature, it gave a median 0.8 of the measured value, and 0.65 to 1.1 for eight in ten. About a quarter of those were measured as diffusivities, which we multiplied by our own heat capacities. For 19 oxide and nitride films the median was 0.8 too, but that range was 0.5 to 1.6, and it predicted the changes between one laboratory's films no better than assuming none. In–Zn and In–Ga–Zn oxides read 0.45 to 0.75, and no oxide of Hf or Zr could be checked. Other temperatures are nearly unchecked, and the cold values can be much lower still, as Si₃N₄'s was at 100 K.", "numerical_tests": "In tests on three to fourteen oxide cells each, other k-points, a higher cutoff or HSE06 moved the value at 300 K by under 2%. Twice the atoms moved Al₂O₃'s by 2%, and SiO₂'s by −1 ± 8%. VASP's force constants, with our own sum, agreed within 3% in two cells.", "cautions": ["Some of these results are doubtful; see the notes after them."], "at_300_k_w_per_m_k": 0.947, "its_standard_error_over_the_cells": 0.01, "by_cell_at_300_k_w_per_m_k": {"1": 0.906, "2": 0.942, "3": 0.931, "4": 0.978, "5": 0.975, "6": 0.949}, "thermal_diffusivity_at_300_k_mm2_per_s": 0.394, "by_temperature_w_per_m_k": {"100 K": 0.465, "150 K": 0.655, "200 K": 0.788, "250 K": 0.881, "300 K": 0.947, "400 K": 1.03, "500 K": 1.08, "600 K": 1.1}, "notes_on_the_results": {"cautions": ["In cell 1, some interpolated modes away from Γ are imaginary, and are left out."]}}, "minimum_thermal_conductivity": {"method": "Cahill and Pohl's formula, for comparison, with the speeds of sound from Voigt's averages of VASP's r²SCAN+rVV10 elastic constants. For those a learned potential proposed how the ions follow a strain.", "known_error": "For about 75 oxides and nitrides, the value at 300 K was a median 1.0 times the measured one, and 0.7 to 1.6 for eight in ten. Such cells' Young's moduli average about a fifth under the measured ones, so the speeds are probably a tenth low.", "longitudinal_and_transverse_speeds_km_per_s": [5.78, 3.07], "at_300_k_w_per_m_k": 1.1, "at_high_temperature_w_per_m_k": 1.2}, "thermodynamics": {"method": "Our harmonic sums over the same r²SCAN+rVV10 modes of our DFT code, at constant volume.", "known_error": "They weren't checked against measurements. They leave out anharmonicity, expansion, the glass transition and the configurational entropy.", "heat_capacity_j_per_g_k": {"100 K": 0.188, "150 K": 0.296, "200 K": 0.381, "250 K": 0.444, "300 K": 0.492, "400 K": 0.555, "500 K": 0.593, "600 K": 0.616}, "vibrational_entropy_at_300_k_j_per_k_and_mole_of_atoms": 17.9, "zero_point_energy_mev_per_atom": 75.7}, "vibrations": {"method": "Our sums over the same harmonic r²SCAN+rVV10 modes and Allen–Feldman diffusivities of our DFT code, with the cells pooled. A participation ratio is 1 where all atoms share a mode's energy equally.", "known_error": "They weren't checked against measurements. In four cells of various glasses, VASP's wavenumbers agreed within about 5 cm⁻¹ (root mean square). So small a cell describes the lowest band poorly, and overstates a localised mode's participation ratio.", "columns": ["per cent of the modes", "their mean diffusivity in mm²/s", "per cent of the conductivity at 300 K", "their mean participation ratio at Γ", "per cent of the infrared intensity at Γ, by the Born charges of every cell"], "by_wavenumber_per_cm": {"0 to 100": [6.1, 0.762, 16.2, 0.29, 0.9], "100 to 200": [16.7, 0.506, 28.4, 0.36, 4.9], "200 to 300": [17.9, 0.389, 21.7, 0.44, 14.2], "300 to 400": [15.2, 0.313, 13.3, 0.43, 20.2], "400 to 500": [13.1, 0.287, 9.1, 0.36, 18.4], "500 to 600": [11.8, 0.261, 6.3, 0.32, 15.3], "600 to 700": [5.5, 0.302, 2.7, 0.25, 5.1], "700 to 800": [4.3, 0.221, 1.3, 0.16, 5.1], "800 to 900": [3.4, 0.117, 0.4, 0.08, 5.2], "900 to 1000": [3.9, 0.12, 0.4, 0.09, 5.9], "1000 to 1100": [1.7, 0.12, 0.1, 0.06, 3.6], "1100 to 1200": [0.4, 0.092, 0.0, 0.03, 1.2]}}, "dielectric_response": {"method": "Perturbation theory in r²SCAN+rVV10 by our DFT code, on a shifted 2×2×2 mesh, with the ions' part from the harmonic modes at Γ. One soft mode can dominate that part in a cell, so these are medians over every cell.", "known_error": "These weren't themselves checked against measurements. In 356 oxide cells both constants were a median 2% above those of a method in VASP, whose static constant erred by about 25% against measured oxides. That one was 1.6 to 1.8 times too high for five of nine films with much La or Zr, and only 0.4 to 0.6 of the four highest measured constants, those of Nb₂O₅, SrTa₂O₆, LaLuO₃ and a bismuth borate.", "electronic_dielectric_constant": 4.21, "static_dielectric_constant": 19.7, "mean_born_charges_e": {"O": -2.4, "Si": 3.57, "Zr": 5.11}}, "run_times": ["r²SCAN+rVV10 relaxation, perturbation theory with a field and Allen–Feldman sums in our DFT code, 6 runs (99 to 102 atoms): 467 to 595 s each on 16 vCPUs (AMD EPYC)."]}